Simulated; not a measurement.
{"material": "amorphous Bi₆₁Zr₃₁Ba₈ oxide", "family": "optical oxide films and glasses", "design": {"base": "Bi", "second": "Zr", "second_percent": 31, "third": "Ba", "third_percent": 8, "fourth": null, "fourth_percent": 0}, "nominal_atomic_percent": {"Ba": 3.06, "Bi": 23.33, "O": 61.76, "Zr": 11.85}, "method": "One cell of this glass, which learned potentials quenched from the melt and DFT then relaxed. One cell's values scatter about the glass's. Springs kept the hot anions from pairing. So fast a quench leaves more disorder than a real glass has, and the composition may really crystallise or unmix. VASP then calculated the cells in r²SCAN+rVV10 at one k-point, without spin. A learned potential proposes how the ions follow a strain or a field, and directions in which it slides are pinned. That can leave one cell's modulus a fifth too high. The moduli are Voigt's averages, an upper bound. Neighbours are counted within 1.32 times the cation's usual distance to its three nearest anions, and their means are over the cations. The mean bond length averages each kind of bond's median. The formation energy is from the elements' crystals and molecules, with no correction. The electrons' responses are plain r²SCAN's. The spectrum is of independent electrons on a finer mesh, with the empty bands raised by HSE06's shift. Tauc's line is fitted where α is 30,000 to 200,000 per cm, and no gap is given where it ends well below the cells' lowest transitions. The index is at 633 nm, from ε∞ in a finite field, with that spectrum's dispersion.", "check_against_measurements": {"summary": "Against measurements on dense films and bulk glasses of oxides and oxynitrides, this method's mean error, and its root-mean-square error in a change, were: density 1% low and 5% (45 cases); Young's modulus 18% low and 21% (29 cases); index 1% high and 3% (34 cases); dielectric constant κ 3% low and 37% (76 cases); Tauc gap 13% low and 23% (31 cases, and 1 with no value). Over amorphous materials of all sorts, they were 1% high and 2% for 50 bond lengths, and 1% high and 13% for 53 coordination numbers. No formation energy or thermal conductivity was compared.", "properties": {"density": {"bar": "met", "least_change_taken_as_resolved": "12%"}, "Young's modulus": {"bar": "missed, with an error in a change of 21% (23% among films), against a bar of 11% and 64% for predicting no change", "least_change_taken_as_resolved": "26%"}, "refractive index": {"bar": "missed, with an error in a change of 4.1% among films, against a bar of 3.5% and 19% for predicting no change", "least_change_taken_as_resolved": "7%"}, "dielectric constant κ": {"bar": "missed, with an error in a change of 37% (45% among films), against a bar of 15% and 90% for predicting no change", "least_change_taken_as_resolved": "57%"}, "Tauc gap": {"bar": "missed, with an error in a change of 23%, against a bar of 9% and 39% for predicting no change", "least_change_taken_as_resolved": "26%"}, "mean bond length": {"bar": "missed, with an error in a change of 2.7% among films, against a bar of 2% and 22% for predicting no change", "least_change_taken_as_resolved": "4%"}, "mean coordination number": {"bar": "missed, with an error in a change of 13% (15% among films), against a bar of 10% and 69% for predicting no change", "least_change_taken_as_resolved": "17%"}}}, "known_limit": "In the comparison with measurements, five of nine films with much La or Zr had a calculated κ of 1.6 to 1.8 times the measured one, though two of LaLuO₃ had a third too little. So a rise in κ that comes from adding either may not be real.", "atoms_in_the_cell": {"Ba": 3, "Bi": 22, "O": 60, "Zr": 12}, "density_g_per_cm3": 6.919, "youngs_modulus_gpa": 43.806, "mean_coordination": 5.351, "mean_bond_length_angstrom": 2.255, "formation_energy_ev_per_atom": -2.252, "bulk_modulus_gpa": 36.376, "shear_modulus_gpa": 16.858, "hse06_gap_between_levels_at_gamma_ev": 3.516, "failures": ["It gave no response to a field. Its Born charges missed their sum rule by over 0.1 e an atom, as a stalled run's can, and it is left out."], "structure_from_the_learned_potential": {"cubic_cell_side_angstrom": 12.114, "positions_angstrom": {"Ba": [[8.718, 11.839, 3.737], [2.53, 3.024, 5.806], [10.878, 4.568, 11.746]], "Bi": [[0.731, 0.945, 1.303], [10.646, 8.547, 0.665], [10.262, 0.801, 10.909], [10.781, 1.54, 7.414], [5.31, 7.102, 9.232], [2.587, 7.19, 6.982], [7.485, 6.366, 11.976], [11.598, 5.486, 6.16], [6.327, 9.027, 6.315], [1.743, 1.535, 9.892], [2.677, 4.2, 0.461], [11.409, 3.236, 3.395], [4.613, 6.31, 3.785], [10.379, 7.198, 9.4], [0.007, 10.27, 9.502], [4.914, 9.482, 0.15], [8.045, 2.368, 0.881], [3.751, 10.802, 8.103], [4.917, 1.097, 1.459], [9.887, 8.425, 5.238], [1.196, 8.293, 3.475], [8.115, 3.575, 9.208]], "O": [[10.307, 3.556, 6.464], [7.982, 2.027, 5.108], [0.005, 7.627, 5.075], [5.989, 7.646, 4.572], [8.182, 3.837, 3.318], [4.195, 4.468, 11.189], [9.404, 7.816, 3.276], [0.239, 11.725, 10.974], [7.737, 11.577, 10.201], [6.161, 12.068, 8.175], [2.974, 7.613, 4.181], [0.475, 4.412, 4.665], [6.061, 4.977, 9.081], [7.828, 9.423, 4.763], [1.414, 5.175, 7.099], [6.352, 4.547, 4.967], [5.885, 11.377, 0.119], [4.0, 5.587, 5.669], [11.552, 0.331, 3.061], [6.605, 1.002, 2.691], [6.79, 8.842, 11.643], [1.327, 5.122, 11.286], [4.061, 1.507, 9.957], [7.348, 3.693, 7.076], [4.779, 2.997, 2.541], [1.408, 7.342, 8.806], [1.05, 2.747, 2.392], [10.428, 11.271, 8.487], [6.388, 2.314, 9.276], [8.738, 1.591, 8.211], [6.119, 1.864, 12.018], [5.447, 9.101, 2.13], [8.844, 0.242, 0.602], [2.038, 2.245, 11.913], [7.969, 11.923, 6.41], [8.951, 2.618, 11.076], [6.229, 7.017, 7.315], [0.745, 0.955, 5.78], [1.666, 11.02, 8.474], [4.493, 10.901, 10.027], [1.533, 10.233, 4.134], [11.44, 5.374, 9.148], [8.203, 9.941, 1.888], [4.553, 3.385, 7.407], [9.309, 6.98, 0.791], [7.12, 6.628, 2.237], [4.083, 8.697, 8.039], [9.652, 9.697, 11.364], [11.566, 2.109, 9.307], [8.335, 4.651, 0.763], [9.46, 5.641, 4.758], [10.678, 10.395, 5.005], [7.904, 9.33, 7.775], [11.455, 7.475, 11.174], [8.846, 6.095, 10.25], [3.747, 5.939, 8.393], [10.857, 4.924, 2.228], [2.346, 3.481, 9.129], [11.233, 1.895, 0.393], [5.398, 1.725, 5.437]], "Zr": [[7.208, 8.516, 2.949], [4.504, 3.465, 9.461], [5.817, 0.399, 10.214], [8.539, 3.97, 5.401], [6.842, 1.476, 6.887], [6.237, 2.696, 3.91], [7.987, 10.61, 12.112], [8.341, 11.193, 8.233], [0.171, 11.567, 4.665], [1.347, 5.399, 9.264], [8.999, 5.697, 2.67], [5.591, 4.97, 6.862]]}}, "structure_relaxed_by_dft": {"cubic_cell_side_angstrom": 11.924, "positions_angstrom": {"Ba": [[8.588, 11.677, 3.643], [2.508, 2.915, 5.794], [10.722, 4.561, 11.538]], "Bi": [[0.856, 0.846, 1.277], [10.393, 8.602, 0.643], [10.121, 0.714, 10.752], [10.64, 1.296, 7.157], [5.203, 7.116, 9.117], [2.552, 7.104, 6.755], [7.307, 6.272, 11.742], [11.397, 5.362, 6.153], [6.186, 8.96, 6.216], [1.7, 1.578, 9.938], [2.788, 4.293, 0.641], [11.286, 3.145, 3.354], [4.637, 6.075, 3.675], [10.198, 7.182, 9.209], [0.096, 10.042, 9.417], [4.662, 9.409, 0.214], [7.802, 2.347, 0.86], [3.68, 10.81, 8.015], [4.582, 1.164, 1.409], [9.707, 8.242, 5.217], [1.057, 7.866, 3.263], [8.092, 3.507, 9.03]], "O": [[10.171, 3.38, 6.302], [7.776, 1.92, 5.041], [0.019, 7.459, 5.063], [5.89, 7.546, 4.491], [8.086, 3.706, 3.231], [4.248, 4.619, 11.088], [9.293, 7.669, 3.216], [11.913, 11.123, 11.212], [7.574, 11.467, 10.045], [5.908, 11.792, 8.033], [2.892, 7.335, 3.94], [0.511, 4.336, 4.633], [6.011, 4.934, 8.984], [7.75, 9.307, 4.672], [1.443, 5.135, 7.029], [6.231, 4.501, 4.845], [5.727, 11.273, 0.138], [3.918, 5.475, 5.597], [11.359, 0.299, 2.894], [6.42, 1.031, 2.585], [6.513, 8.697, 11.463], [1.358, 5.071, 11.189], [3.901, 1.399, 9.555], [7.23, 3.638, 6.943], [4.581, 3.048, 2.522], [1.363, 7.401, 8.625], [1.156, 2.656, 2.404], [10.292, 11.025, 8.344], [6.311, 2.258, 9.117], [8.594, 1.475, 8.051], [5.813, 1.943, 11.751], [5.418, 9.187, 2.158], [8.744, 0.231, 0.595], [2.634, 2.229, 0.104], [7.744, 11.63, 6.323], [8.839, 2.565, 10.899], [6.107, 6.947, 7.192], [0.817, 0.762, 5.627], [1.662, 11.325, 8.754], [4.38, 10.668, 9.971], [1.455, 9.892, 3.699], [11.313, 5.351, 9.0], [8.254, 9.714, 1.785], [4.491, 3.359, 7.377], [9.171, 6.886, 0.735], [6.959, 6.513, 2.185], [4.063, 8.667, 7.845], [9.301, 9.482, 10.989], [11.486, 1.936, 8.955], [8.198, 4.566, 0.732], [9.311, 5.561, 4.711], [10.532, 10.214, 4.939], [7.793, 9.098, 7.698], [11.328, 7.534, 10.957], [8.688, 6.008, 10.025], [3.642, 5.898, 8.326], [10.749, 4.857, 2.198], [2.324, 3.467, 9.091], [11.361, 1.916, 0.174], [5.195, 1.68, 5.381]], "Zr": [[7.106, 8.4, 2.902], [4.467, 3.458, 9.415], [5.667, 0.412, 10.101], [8.425, 3.856, 5.287], [6.668, 1.425, 6.825], [6.069, 2.613, 3.858], [7.751, 10.427, 11.899], [8.232, 10.968, 8.132], [0.221, 11.245, 4.438], [1.416, 5.456, 9.179], [8.888, 5.612, 2.594], [5.519, 4.931, 6.791]]}}, "run_times": ["melt and quench on the learned potential PET-MAD-S 1.6 (with VASP's single points, to correct its pressure), 6 runs (97 to 102 atoms): 8,204 to 10,113 s each on 4 vCPUs (AMD EPYC).", "r²SCAN+rVV10 relaxation in VASP, 6 runs (97 to 102 atoms): 480 to 3,542 s each on 16 vCPUs (AMD EPYC, Intel Xeon).", "r²SCAN response to a field in VASP, 2 runs (97 to 102 atoms): 2,500 to 3,489 s each on 16 vCPUs (AMD EPYC, Intel Xeon).", "r²SCAN+rVV10 force constants in VASP (102 atoms): 774 s on 16 vCPUs (AMD EPYC).", "r²SCAN+rVV10 elastic constants in VASP, 6 runs (97 to 102 atoms): 1,030 to 1,699 s each on 16 vCPUs (AMD EPYC, Intel Xeon).", "HSE06 levels in VASP, 4 runs (97 to 102 atoms): 222 to 403 s each on 16 vCPUs (AMD EPYC, Intel Xeon).", "r²SCAN optical spectrum in VASP, 4 runs (97 to 102 atoms): 557 to 1,676 s each on 16 vCPUs (AMD EPYC, Intel Xeon).", "r²SCAN response to a field in VASP, with no result, 2 runs: 3,245 to 5,184 s each on 16 vCPUs (AMD EPYC, Intel Xeon).", "a step, with no result: 3,471 s on 16 vCPUs (AMD EPYC)."]}